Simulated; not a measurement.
{"formula": "LaSF", "space_group": "Pnma", "property": "electric field gradients and quadrupole couplings", "method": {"name": "r²SCAN", "program": "dft", "known_error": "In our tests on 74 crystals, 83 quadrupole couplings of various elements lay typically 10% from the measured ones, and within 25% four times in five, though small ones can be far off."}, "notes": ["The gradients are for atoms at rest. Vzz is the tensor's principal value of largest size. A coupling is the size of eQVzz/h, for the isotope's tabulated quadrupole moment Q (Stone, IAEA, INDC(NDS)-0833, 2021).", "The remaining notes are on the crystal's structure and ground state.", "The gap in r²SCAN is typically 20 to 30% too narrow, by our tests."], "caution": "Some of these results are doubtful; see the notes after them.", "structure": {"cell": {"a": 6.942, "b": 4.221, "c": 9.304}, "sites": [["La", "4c", 0.2313, 0.25, 0.0655], ["S", "4c", 0.1347, 0.25, 0.3691], ["F", "4c", 0.4528, 0.25, 0.5946]], "relaxed_in": "r²SCAN", "starting_structure": "a calculated one from the Alexandria database"}, "values": {"sites": {"La": {"Vzz_1e21_V_per_m2": -3.44, "asymmetry": 0.24, "Vzz_axis": "at 31° to its shortest bond (to F)", "isotope": "139La", "quadrupole_coupling_size_MHz": 17.1, "highest_NQR_line_MHz": 3.65}, "S": {"Vzz_1e21_V_per_m2": -1.02, "asymmetry": 0.92, "isotope": "33S", "quadrupole_coupling_size_MHz": 1.72, "highest_NQR_line_MHz": 0.971}, "F": {"Vzz_1e21_V_per_m2": -3.67, "asymmetry": 0.05}}}, "ground_state": {"method": "r²SCAN", "program": "dft", "energy_above_hull_meV_per_atom": 136, "magnetic_order": "none"}, "notes_on_the_results": {"notes": ["Where the asymmetry is near 1, Vzz's sign and axis say little.", "The remaining notes are on the crystal's structure and ground state.", "The crystal lies 136 meV per atom above another structure of this formula, a measured one (COD 1521890) in space group P4/nmm."]}, "run_times": {"this_property": ["r²SCAN single point with electric field gradients (12 atoms, 144 k-points): 18 s on 4 vCPUs (Intel Xeon)."]}}